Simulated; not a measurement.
{"formula": "RuRhAl2", "space_group": "P4/mmm", "property": "Bader charges", "method": {"name": "r²SCAN, with Bader's analysis of the density", "program": "our DFT code", "known_error": "In our tests on over 100 crystals, our DFT code's and VASP's mean charges of an element differed by 0.01 e in the median, and by about 0.3 e at most, in perchlorates, where our DFT code's match a calculation with all the electrons."}, "notes": ["A Bader charge is not an oxidation state: in a salt it's usually smaller, and in an alloy it also counts how the atoms share the space.", "Our own script averages the atoms' charges, and gives any maximum of the density on a bond between two like atoms of a non-metal or metalloid to those atoms.", "Electrons between the atoms, as in an electride, count as an atom's unless the density has a maximum there."], "structure": {"cell": {"a": 2.977, "c": 5.961}, "sites": [["Ru", "1a", 0, 0, 0], ["Rh", "1b", 0, 0, 0.5], ["Al", "2h", 0.5, 0.5, 0.2438]], "relaxed_in": "r²SCAN", "starting_structure": "a calculated one from the Open Quantum Materials Database"}, "values": {"mean_charges_e": {"Ru": -2.25, "Rh": -1.92, "Al": 2.08}, "mean_basin_volumes_Å3": {"Ru": 21.8, "Rh": 21.2, "Al": 4.9}}, "ground_state": {"method": "r²SCAN", "program": "our DFT code", "energy_above_hull_meV_per_atom": 17, "magnetic_order": "none"}, "notes_on_the_results": {"notes": ["The remaining notes are on the crystal's structure and ground state.", "The crystal lies 17 meV per atom above another structure of this formula, one from the Materials Project in space group Fm-3m."]}, "run_times": {"this_property": ["Our DFT code, r²SCAN single point with Bader charges (4 atoms, 3,872 k-points): 28 s on 4 vCPUs (Intel Xeon)."]}}